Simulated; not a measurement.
{"formula": "HgTe", "space_group": "Fm-3m", "property": "phonon spectrum", "method": {"name": "harmonic phonons by finite displacements in r²SCAN+rVV10", "program": "Our DFT code for the forces and phonopy 4.13 for the interpolation, with our own scripts for the force constants and sums", "known_error": "In our tests of r²SCAN, 11 of 136 crystals with a measured structure had an imaginary mode, and in 7 crystals whose lowest mode was at 20i to 73i cm⁻¹, VASP's lay within 9 cm⁻¹ of it."}, "notes": ["The force constants are from frozen waves at 8 distinct wavevectors, on a superlattice that is at least 17 Å across. The softest waves were calculated again with more k-points.", "The electrons are smeared by 0.15 eV, which weakens any anomaly that comes from the Fermi surface.", "The zone's boundary is listed only where a wave doubles the cell.", "In a metal an imaginary mode can depend on the functional: in our test on a compound without moments, one of about 70i cm⁻¹ in r²SCAN was a real 75 in PBEsol.", "The k-points can move a metal's low modes far: in our tests a denser mesh raised one by half in one metal, and made a large imaginary one real in another.", "The dispersion's lines are in the reciprocal axes of the conventional cell, and run from Γ up to the wave that doubles the primitive cell. A point with * is interpolated, which is least sure for the lowest branches, and can make a real mode imaginary. A mode with * that lies below the lowest calculated one may be the interpolation's own error.", "A negative frequency is an imaginary one.", "Wavevectors q are in the reciprocal axes of the conventional cell.", "The values leave out spin–orbit coupling.", "The remaining notes are on the crystal's structure and ground state.", "A real form can lie above another if it is made at high pressure or temperature. DFT can also misrank two forms, as r²SCAN puts rutile above anatase, and hcp Co above bcc."], "caution": "Some of these results are doubtful; see the notes after them.", "values": {"has_imaginary_modes": true, "most_imaginary_frequency_cm-1": -19, "most_imaginary_at": "q = (1/2, 1/2, 0)", "highest_frequency_cm-1": 131, "optical_frequencies_at_gamma_cm-1": [87, 87, 87], "frequencies_at_zone_boundary_cm-1": {"L": [-17, -17, 66, 66, 86, 110], "X": [28, 28, 41, 106, 106, 131]}, "dispersion_cm-1": {"(ζ, 0, 0)": {"ζ = 0": [0, 0, 0, 87, 87, 87], "ζ = 1/4*": [19, 19, 29, 77, 88, 88], "ζ = 1/2": [25, 25, 64, 73, 96, 96], "ζ = 3/4*": [25, 25, 59, 105, 105, 112], "ζ = 1": [28, 28, 41, 106, 106, 131]}, "(ζ, ζ, 0)": {"ζ = 0": [0, 0, 0, 87, 87, 87], "ζ = 1/4*": [-17, 26, 50, 68, 87, 89], "ζ = 5/12*": [-29, 34, 65, 72, 91, 100], "ζ = 1/2": [-19, 35, 65, 76, 94, 108], "ζ = 3/4*": [38, 42, 58, 80, 104, 128], "ζ = 1": [28, 28, 41, 106, 106, 131]}, "(ζ, ζ, ζ)": {"ζ = 0": [0, 0, 0, 87, 87, 87], "ζ = 1/8*": [12, 12, 33, 80, 80, 90], "ζ = 1/4": [16, 16, 61, 68, 68, 98], "ζ = 3/8*": [-10, -10, 65, 65, 79, 107], "ζ = 1/2": [-17, -17, 66, 66, 86, 110]}}, "density_of_states": {"bin_width_cm-1": 10, "percent_of_modes": [1, 2, 6, 13, 9, 7, 14, 12, 7, 7, 10, 7, 3, 0], "percent_imaginary": 2.5}, "mean_frequency_cm-1": null, "zero_point_energy_meV_per_atom": null, "vibrational_entropy_J_per_K_mol_atoms": null, "isochoric_heat_capacity_J_per_K_mol_atoms": null}, "measured": ["Measured on HgTe (zinc blende, F-43m): highest zone-centre phonon 116 cm⁻¹ (film, 1.5 K, resonant Raman scattering)."], "structure": {"cell": {"a": 6.045}, "sites": [["Hg", "4a", 0, 0, 0], ["Te", "4b", 0.5, 0.5, 0.5]], "relaxed_in": "r²SCAN+rVV10", "starting_structure": "a calculated one from the Materials Project"}, "ground_state": {"method": "r²SCAN+rVV10", "program": "our DFT code", "energy_above_hull_meV_per_atom": 94, "magnetic_order": "none"}, "notes_on_the_results": {"notes": ["There are imaginary modes at 2 of the 8 wavevectors that were calculated. The lowest calculated mode is 19i cm⁻¹ at q = (1/2, 1/2, 0). It has 100% of its kinetic energy on Te, and moves the atoms mostly across the wavevector. Te moves furthest. So the crystal, as calculated, would probably distort at 0 K, unless zero-point motion prevents it. Heat can make such a structure stable, which harmonic phonons can't show.", "The sums over the modes don't count as values, since they need every mode to be real. With every imaginary mode, which is 2.5% of all, taken as a real one of the same size, the sums over the zone give a mean frequency of 68 cm⁻¹, a zero-point energy of 12.6 meV per atom, and at 298 K an entropy of 56.2 and a heat capacity of 24.7 J/(K·mol of atoms).", "The remaining notes are on the crystal's structure and ground state.", "The crystal lies 94 meV per atom above another structure of this formula, a measured one (COD 1537778) in space group F-43m."]}, "run_times": {"this_property": ["Our DFT code, r²SCAN+rVV10 single point, 2 runs (2 atoms): 8 s (16×16×16 k-mesh) and 16 s (24×24×24 k-mesh) on 4 vCPUs (AMD EPYC).", "Our DFT code, r²SCAN+rVV10 single point, 13 runs: from 15 s (2 atoms, 16×16×16 k-mesh) to 2.1 min (8 atoms, 3,456 k-points) on 16 vCPUs (AMD EPYC), summing to 11 min.", "phonopy, phonon spectrum and thermal properties from given force constants (2 atoms): 2 s on 4 vCPUs (AMD EPYC).", "phonopy, phonon density of states from given force constants (2 atoms): 2 s on 4 vCPUs (AMD EPYC).", "phonopy, phonon dispersion from given force constants (2 atoms): 2 s on 4 vCPUs (AMD EPYC).", "Together these used 3.0 vCPU-hours."]}}